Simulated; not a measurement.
{"formula": "ZrGeSi", "space_group": "Cmcm", "property": "random alloy", "of": {"alloy": "Zr(Ge1-xSix)2", "x": 0.5}, "method": {"name": "r²SCAN on a special quasirandom cell of 60 atoms, at 0 K and without the entropy of mixing", "program": "The DFT code, and icet 4.0 for the arrangement", "known_error": "We have no test on such alloys, and in our tests on eight alloys of two metals, the mixing energy missed the measured or fitted one by 17 meV per atom on average, and by 48 in Cu–Au."}, "notes": ["Neither end member was found to have moments, and the cell was calculated without spin.", "Ge is spread evenly over 2 kinds of site, though real atoms may prefer one.", "The formation energy is relative to ω-Zr (lower in r²SCAN than its usual form), diamond Ge and diamond Si."], "values": {"mixing_energy_meV_per_atom": 10.5, "interaction_parameter_eV_per_shared_site": 0.063, "formation_energy_eV_per_atom": -0.631, "density_g_per_cm3": 6.07, "volume_Å3_per_atom": 17.5, "volume_above_vegards_law_percent": 0.1}, "structure": {"cell": {"a": 3.747, "b": 15.084, "c": 3.716}, "sites": [["Zr", "4c", 0, 0.1063, 0.25], [{"Ge": 0.5, "Si": 0.5}, "4c", 0, 0.4456, 0.25], [{"Ge": 0.5, "Si": 0.5}, "4c", 0, 0.7497, 0.25]], "relaxed_in": "r²SCAN", "starting_structure": "one between the relaxed ZrGe2 and ZrSi2, both begun in the structure of ZrGe2, which is a measured one from the Crystallography Open Database"}, "ground_state": {"method": "r²SCAN", "program": "dft", "energy_above_hull_meV_per_atom": 23}, "notes_on_the_results": {"notes": ["Among measured and predicted phases the hull is of ZrSi (Cmcm) and Ge, and lies 12 meV per atom below the end members in this structure, from which the mixing energy is taken.", "The mixing energy takes the end members on the cell's own k-points, and would be 10.5 meV per atom with them on their usual meshes. In our tests on small cells of metals, the k-points left errors of up to 4 meV per atom in the mixing energy.", "The structure is the supercell's average, in ZrGe2's symmetry, and the atoms lie up to 0.08 Å from its sites. A learned potential took the relaxation's first steps, and DFT finished it.", "Another structure of this formula, one from Alexandria in space group Cmcm, lies 14 meV per atom below the crystal. That structure has a formation energy of −0.645 eV per atom and 17.5 Å³ per atom, and is listed with 6 atoms in its primitive cell. On its own mesh of k-points, that structure's gap is zero in r²SCAN."]}, "run_times": {"this_property": ["r²SCAN single point, 5 runs (6 atoms): from 6 s (270 k-points, light settings) to 12 s (800 k-points) on 4 vCPUs (AMD EPYC), summing to 43 s.", "r²SCAN relaxation (6 atoms, 360 k-points, 6 steps): 14 s on 4 vCPUs (AMD EPYC).", "r²SCAN single point with band energies, 2 runs (6 atoms, 432 k-points): 8 s (bands at 302 k-points) and 11 s (bands at 1,074 k-points) on 16 vCPUs (AMD EPYC).", "r²SCAN single point with band energies, 2 runs (6 atoms, 432 k-points): 6 s (bands at 24 k-points) and 6 s (bands at 18 k-points) on 4 vCPUs (AMD EPYC).", "The learned potential PET-MAD, first guess at the structure, which DFT may not use (6 atoms): 7 s on 4 vCPUs (AMD EPYC).", "r²SCAN single point, 5 runs (6 atoms): from 5 s to 10 s (both of those: 320 k-points, spin-polarised, light settings) on 4 vCPUs (Intel Xeon), summing to 36 s.", "r²SCAN single point, 3 runs: from 16 s (6 atoms, 1,000 k-points) to 3.7 min (60 atoms, 100 k-points) on 16 vCPUs (Intel Xeon), summing to 4.3 min.", "r²SCAN relaxation (6 atoms, 384 k-points, 5 steps): 15 s on 4 vCPUs (Intel Xeon).", "r²SCAN relaxation, 2 runs (5 steps): 9 s (6 atoms, 896 k-points) and 2.1 min (60 atoms, 36 k-points) on 16 vCPUs (Intel Xeon).", "r²SCAN single point with band energies (6 atoms, 448 k-points, bands at 351 k-points): 6 s on 16 vCPUs (Intel Xeon).", "The learned potential PET-MAD, relaxations of the shaken end members, with the choice of their supercell (60 atoms): 24 s on 4 vCPUs (AMD EPYC).", "icet and the learned potential PET-MAD, search for a special quasirandom structure, and its relaxation to start DFT from (60 atoms): 25 s on 4 vCPUs (AMD EPYC).", "Together these used 2.1 vCPU-hours.", "Its runs, timed or not, include those on its pure end members."]}}